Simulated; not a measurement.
{"formula": "Cd2(PO4)F", "space_group": "C2/c", "property": "electric field gradients and quadrupole couplings", "method": {"name": "r²SCAN", "program": "dft", "known_error": "In our tests on 74 crystals, 83 quadrupole couplings of various elements lay typically 10% from the measured ones, and within 25% four times in five, though small ones can be far off."}, "notes": ["The gradients are for atoms at rest. Vzz is the tensor's principal value of largest size. A coupling is the size of eQVzz/h, for the isotope's tabulated quadrupole moment Q (Stone, IAEA, INDC(NDS)-0833, 2021). A site's number counts its element's sites in the structure's order.", "The remaining notes are on the crystal's structure and ground state.", "The gap in r²SCAN is typically 20 to 30% too narrow, by our tests."], "caution": "Some of these results are doubtful; see the notes after them.", "values": {"sites": {"Cd1": {"Vzz_1e21_V_per_m2": 9.09, "asymmetry": 0.64}, "Cd2": {"Vzz_1e21_V_per_m2": 7.09, "asymmetry": 0.98}, "P": {"Vzz_1e21_V_per_m2": 0.51, "asymmetry": 0.36}, "O1": {"Vzz_1e21_V_per_m2": 8.6, "asymmetry": 0.68, "Vzz_axis": "towards a neighbouring P", "isotope": "17O", "quadrupole_coupling_size_MHz": 5.32, "highest_NQR_line_MHz": 1.48}, "O2": {"Vzz_1e21_V_per_m2": 8.86, "asymmetry": 0.66, "Vzz_axis": "towards a neighbouring P", "isotope": "17O", "quadrupole_coupling_size_MHz": 5.48, "highest_NQR_line_MHz": 1.54}, "O3": {"Vzz_1e21_V_per_m2": 8.42, "asymmetry": 0.64, "Vzz_axis": "towards a neighbouring P", "isotope": "17O", "quadrupole_coupling_size_MHz": 5.21, "highest_NQR_line_MHz": 1.46}, "O4": {"Vzz_1e21_V_per_m2": 9.08, "asymmetry": 0.62, "Vzz_axis": "towards a neighbouring P", "isotope": "17O", "quadrupole_coupling_size_MHz": 5.62, "highest_NQR_line_MHz": 1.58}, "F": {"Vzz_1e21_V_per_m2": 2.8, "asymmetry": 0.4}}}, "structure": {"cell": {"a": 13.945, "b": 6.715, "c": 10.575, "beta": 121.41}, "sites": [["Cd", "8f", 0.0516, 0.2402, 0.4847], ["Cd", "8f", 0.1578, 0.4005, 0.8462], ["P", "8f", 0.1761, 0.0881, 0.3056], ["O", "8f", 0.0889, 0.0293, 0.1447], ["O", "8f", 0.1317, 0.2723, 0.3472], ["O", "8f", 0.1913, 0.0811, 0.9133], ["O", "8f", 0.2113, 0.362, 0.6814], ["F", "8f", 0.0137, 0.4173, 0.8911]], "relaxed_in": "r²SCAN", "starting_structure": "a calculated one from the Materials Project"}, "ground_state": {"method": "r²SCAN", "program": "dft", "energy_above_hull_meV_per_atom": 0, "magnetic_order": "none"}, "notes_on_the_results": {"notes": ["By Löwdin's projections, O1's p orbital along the axis of Vzz holds 1.59 electrons, and the two across it 1.81 each on average; O2's p orbital along the axis of Vzz holds 1.59 electrons, and the two across it 1.82 each on average; O4's p orbital along the axis of Vzz holds 1.59 electrons, and the two across it 1.82 each on average. These counts move charge from anions to cations, so they compare only between sites with like neighbours, and to about 0.03 electron. In our tests such counts followed large changes of a gradient, but not always those of about 10%.", "Where the asymmetry is near 1, Vzz's sign and axis say little."]}, "run_times": {"this_property": ["r²SCAN single point with electric field gradients (32 atoms, 100 k-points): 18 s on 16 vCPUs (AMD EPYC).", "r²SCAN single point (32 atoms, 100 k-points): 24 s on 16 vCPUs (AMD EPYC).", "Together these used 11 vCPU-minutes."]}}